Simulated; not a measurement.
{"material": "amorphous B₀.₉Ca₀.₁O₁.₄₅ on GaSb", "family": "amorphous insulators on silicon, germanium and other cubic channels", "design": {"channel": "GaSb", "host": "B", "guest": "Ca", "share": 0.1, "nitrogen": 0}, "what": "one periodic stack of amorphous B₀.₉Ca₀.₁O₁.₄₅ and GaSb(001), with two interfaces", "formula": "Ca8Ga48B72O128Sb40", "method": "A stack is periodic, with two abrupt interfaces on GaSb(001), and has no native oxide, interlayer, hydrogen or fixed charge. Both of the channel's faces end in Ga. The insulator has just enough extra anions to take the electrons of the faces' cut bonds. The insulator was melted and quenched between the faces by the learned potential PET-MAD, with every mass set to 25 u, under restraints that keep the channel whole, its back bonds free of anions, the anions apart and the film unpolarised. Then r²SCAN relaxed it for up to about eight steps at one k-point, with the channel's inner planes held, and lined up the two sides by the potentials at their atoms. The insulator's edges are medians over 6 cells of the glass alone, which PET-MAD quenched and r²SCAN relaxed. They are from PBE0 with 1/ε∞ of exact exchange, in one snapshot of PET-MAD's zero-point and 300 K vibrations. The channel's edges are HSE06's at r²SCAN's lattice, with the valence edge raised as spin–orbit coupling raises r²SCAN's. The code is our DFT code, but for the channel's lattice and spin–orbit shift and the glass's ε∞, which are VASP's.", "check_against_measurements": {"summary": "This method failed its check, against internal photoemission from one group on 12 channels and photoemission from seven groups on silicon. Between channels, a change in the insulator's conduction edge over the channel's valence edge was 0.68 eV off (root mean square), where 0.5 was allowed and predicting no change gives 0.70. A change of insulator was 0.69 eV off for electrons, against 0.64, and 0.87 for holes, against 0.92. Without silica, both were about twice as far off as predicting no change. Against internal photoemission, the conduction edges of insulators other than silica lay 0.5 eV too low on silicon, on average, and 0.5 eV too high on germanium. Barriers for holes were 0.7 eV too high on average, and Al₂O₃'s and HfO₂'s on silicon 0.9 to 2.3 eV too high. Nine of the alloy channels weren't compared, SiGe among them. The channel's gap, which the barrier for electrons subtracts, is unchecked, as are the density, the permittivity and the bonds.", "properties": {}}, "caveats": ["The potential feels no long-range field, and it sets where the ions near the interface end up, and so the interface's dipole. Melting eight pairs again in r²SCAN moved their mean barriers by up to 0.7 eV, and the standard errors leave that out.", "A stack has a gap if r²SCAN gives it over 0.3 eV at its one k-point. The others are averaged in, and the mean is unsound if they are the majority.", "By our own rule, a cell is partly crystallised if its cations' strongest Bragg peak is over half a perfect crystal's. Glassy ones have 0.15 to 0.4 of it, and some lie between.", "The hybrid's gaps of these glasses can miss those of real films by about 2 eV either way. Silica's is 9.9 eV against a measured 8.9 (Afanas'ev and Stesmans, 2000)."], "this_stack": {"electron_barrier_ev": 2.765, "hole_barrier_ev": 6.191, "r2scan_gap_at_one_k_point_ev": 1.201}, "mean_of_all_stacks": {"electron_barrier_ev": 3.424, "hole_barrier_ev": 5.532, "percent_with_a_gap": 90.0}, "partly_crystallised": false, "strongest_bragg_peak_of_the_cations": 0.119, "mean_atom_of_the_channel_faces": {"bonds_to_insulator_anions": 1.938, "bonds_to_insulator_cations": 0.062, "bonds_along_the_face": 0.0, "share_with_under_four_bonds": 0.188}, "largest_force_left_ev_angstrom": 0.14, "quench_ps": 13.8, "structure_from_learned_potential": {"lattice_angstrom": [[12.272, 0.0, 0.0], [0.0, 12.272, 0.0], [0.0, 0.0, 37.69]], "sites_fractional": [["Ga", 0.0019, 0.0218, 0.4118], ["Ga", 0.2822, 0.2883, 0.4096], ["Ga", 0.978, 0.471, 0.4031], ["Ga", 0.269, 0.775, 0.4142], ["Ga", 0.4664, 0.9768, 0.4005], ["Ga", 0.7578, 0.2586, 0.3994], ["Ga", 0.4747, 0.4811, 0.4001], ["Ga", 0.773, 0.7324, 0.4136], ["Sb", 0.1297, 0.3697, 0.3664], ["Sb", 0.367, 0.1324, 0.3662], ["Sb", 0.1187, 0.8761, 0.3729], ["Sb", 0.3653, 0.6338, 0.3667], ["Sb", 0.6186, 0.3717, 0.3626], ["Sb", 0.8741, 0.1168, 0.3641], ["Sb", 0.6257, 0.8574, 0.3719], ["Sb", 0.8755, 0.62, 0.365], ["Ga", 0.9999, 0.2469, 0.3259], ["Ga", 0.2434, 0.995, 0.3278], ["Ga", 0.0034, 0.751, 0.3273], ["Ga", 0.2464, 0.5024, 0.3263], ["Ga", 0.4976, 0.2447, 0.3243], ["Ga", 0.7425, 0.9914, 0.3273], ["Ga", 0.4972, 0.7482, 0.3264], ["Ga", 0.7474, 0.4973, 0.3249], ["Sb", 0.125, 0.125, 0.2849], ["Sb", 0.375, 0.375, 0.2849], ["Sb", 0.125, 0.625, 0.2849], ["Sb", 0.375, 0.875, 0.2849], ["Sb", 0.625, 0.125, 0.2849], ["Sb", 0.875, 0.375, 0.2849], ["Sb", 0.625, 0.625, 0.2849], ["Sb", 0.875, 0.875, 0.2849], ["Ga", 0.0, 0.0, 0.2442], ["Ga", 0.25, 0.25, 0.2442], ["Ga", 0.0, 0.5, 0.2442], ["Ga", 0.25, 0.75, 0.2442], ["Ga", 0.5, 0.0, 0.2442], ["Ga", 0.75, 0.25, 0.2442], ["Ga", 0.5, 0.5, 0.2442], ["Ga", 0.75, 0.75, 0.2442], ["Sb", 0.125, 0.375, 0.2035], ["Sb", 0.375, 0.125, 0.2035], ["Sb", 0.125, 0.875, 0.2035], ["Sb", 0.375, 0.625, 0.2035], ["Sb", 0.625, 0.375, 0.2035], ["Sb", 0.875, 0.125, 0.2035], ["Sb", 0.625, 0.875, 0.2035], ["Sb", 0.875, 0.625, 0.2035], ["Ga", 0.0, 0.25, 0.1628], ["Ga", 0.25, 0.0, 0.1628], ["Ga", 0.0, 0.75, 0.1628], ["Ga", 0.25, 0.5, 0.1628], ["Ga", 0.5, 0.25, 0.1628], ["Ga", 0.75, 0.0, 0.1628], ["Ga", 0.5, 0.75, 0.1628], ["Ga", 0.75, 0.5, 0.1628], ["Sb", 0.125, 0.125, 0.1221], ["Sb", 0.375, 0.375, 0.1221], ["Sb", 0.125, 0.625, 0.1221], ["Sb", 0.375, 0.875, 0.1221], ["Sb", 0.625, 0.125, 0.1221], ["Sb", 0.875, 0.375, 0.1221], ["Sb", 0.625, 0.625, 0.1221], ["Sb", 0.875, 0.875, 0.1221], ["Ga", 0.0035, 0.9991, 0.0795], ["Ga", 0.2506, 0.2447, 0.0809], ["Ga", 0.9993, 0.5039, 0.0814], ["Ga", 0.2511, 0.7478, 0.0813], ["Ga", 0.4989, 0.0033, 0.0796], ["Ga", 0.7478, 0.2494, 0.0808], ["Ga", 0.5039, 0.4996, 0.0813], ["Ga", 0.7518, 0.7485, 0.08], ["Sb", 0.1289, 0.3792, 0.0423], ["Sb", 0.3687, 0.1226, 0.0369], ["Sb", 0.1222, 0.8645, 0.0397], ["Sb", 0.372, 0.6159, 0.0429], ["Sb", 0.6227, 0.3729, 0.0398], ["Sb", 0.8688, 0.1223, 0.0394], ["Sb", 0.6324, 0.8824, 0.0393], ["Sb", 0.8761, 0.6235, 0.039], ["Ga", 0.9626, 0.292, 0.0089], ["Ga", 0.2816, 0.9471, 0.0003], ["Ga", 0.9749, 0.765, 0.9958], ["Ga", 0.2275, 0.5066, 0.9946], ["Ga", 0.4646, 0.2842, 0.9997], ["Ga", 0.7198, 0.0319, 0.9953], ["Ga", 0.4786, 0.768, 0.0079], ["Ga", 0.7769, 0.4702, 0.9997], ["O", 0.7896, 0.0113, 0.9534], ["O", 0.5664, 0.5492, 0.4309], ["B", 0.2706, 0.5837, 0.7476], ["O", 0.738, 0.0762, 0.8831], ["B", 0.4009, 0.2126, 0.8478], ["O", 0.0985, 0.9836, 0.5218], ["O", 0.219, 0.6917, 0.933], ["O", 0.9632, 0.1153, 0.5258], ["O", 0.731, 0.1942, 0.4419], ["B", 0.236, 0.5582, 0.8337], ["O", 0.2058, 0.7674, 0.6323], ["O", 0.1026, 0.143, 0.484], ["O", 0.365, 0.3002, 0.8694], ["B", 0.5359, 0.6206, 0.4562], ["O", 0.8275, 0.9841, 0.5336], ["B", 0.2701, 0.3057, 0.8878], ["O", 0.6085, 0.3673, 0.492], ["O", 0.2738, 0.8124, 0.6895], ["B", 0.7756, 0.2927, 0.8777], ["B", 0.3937, 0.2411, 0.5461], ["O", 0.5869, 0.8242, 0.6525], ["O", 0.4126, 0.0449, 0.471], ["O", 0.4912, 0.9104, 0.8624], ["O", 0.5246, 0.7156, 0.8641], ["B", 0.8936, 0.6674, 0.8634], ["O", 0.9793, 0.6216, 0.5973], ["B", 0.8626, 0.9094, 0.4531], ["B", 0.0873, 0.8112, 0.6414], ["B", 0.623, 0.752, 0.9304], ["O", 0.1088, 0.1218, 0.4207], ["O", 0.2327, 0.9624, 0.9536], ["O", 0.7853, 0.1356, 0.4979], ["O", 0.6053, 0.1206, 0.9833], ["O", 0.7121, 0.7542, 0.5838], ["O", 0.3841, 0.6844, 0.9052], ["B", 0.6134, 0.5744, 0.9608], ["B", 0.3514, 0.2695, 0.7135], ["O", 0.2392, 0.6859, 0.7571], ["O", 0.506, 0.2063, 0.4829], ["O", 0.0388, 0.7367, 0.6664], ["O", 0.8206, 0.5813, 0.8627], ["O", 0.3584, 0.9091, 0.4311], ["O", 0.1208, 0.1001, 0.9282], ["O", 0.7778, 0.3982, 0.8663], ["B", 0.7918, 0.2049, 0.6754], ["O", 0.4861, 0.5332, 0.8831], ["Ca", 0.2796, 0.5637, 0.6204], ["B", 0.7945, 0.2107, 0.4705], ["O", 0.7608, 0.2677, 0.7037], ["O", 0.4928, 0.4603, 0.799], ["O", 0.7367, 0.6373, 0.634], ["O", 0.9838, 0.4417, 0.4515], ["B", 0.1441, 0.9211, 0.8629], ["O", 0.3744, 0.1474, 0.5253], ["O", 0.862, 0.3618, 0.4139], ["O", 0.2573, 0.825, 0.8012], ["Ca", 0.5173, 0.1565, 0.7761], ["B", 0.8575, 0.477, 0.8642], ["B", 0.3931, 0.4992, 0.7945], ["O", 0.3458, 0.5601, 0.9533], ["Ca", 0.7936, 0.4501, 0.6589], ["O", 0.374, 0.4061, 0.9851], ["B", 0.3456, 0.68, 0.4742], ["O", 0.3419, 0.3582, 0.691], ["O", 0.3955, 0.81, 0.6401], ["O", 0.5812, 0.6855, 0.9574], ["O", 0.0506, 0.7349, 0.5507], ["B", 0.0153, 0.7197, 0.5858], ["O", 0.3386, 0.1198, 0.8445], ["B", 0.8656, 0.9311, 0.9545], ["B", 0.7493, 0.7813, 0.8831], ["B", 0.183, 0.921, 0.5092], ["O", 0.1862, 0.2697, 0.663], ["B", 0.9282, 0.5203, 0.5981], ["B", 0.2634, 0.3648, 0.6629], ["O", 0.8765, 0.6305, 0.6744], ["O", 0.7723, 0.797, 0.6699], ["B", 0.6766, 0.8558, 0.6721], ["O", 0.1528, 0.0814, 0.679], ["O", 0.6736, 0.2575, 0.8885], ["O", 0.7788, 0.6409, 0.4511], ["O", 0.3075, 0.4883, 0.8181], ["B", 0.7769, 0.415, 0.5712], ["O", 0.5416, 0.7484, 0.5533], ["B", 0.8587, 0.083, 0.5178], ["O", 0.7617, 0.3503, 0.6016], ["B", 0.3166, 0.6412, 0.9301], ["O", 0.7895, 0.8841, 0.4801], ["O", 0.717, 0.5449, 0.9622], ["O", 0.3439, 0.8471, 0.7472], ["B", 0.2116, 0.0344, 0.9282], ["O", 0.6684, 0.11, 0.7266], ["O", 0.3912, 0.8562, 0.9816], ["O", 0.8741, 0.8687, 0.9843], ["O", 0.3683, 0.5403, 0.76], ["Ca", 0.0492, 0.2796, 0.6196], ["B", 0.5645, 0.8183, 0.876], ["O", 0.0248, 0.8103, 0.6068], ["O", 0.596, 0.4816, 0.6824], ["B", 0.8249, 0.2592, 0.6107], ["O", 0.8534, 0.7676, 0.8698], ["Ca", 0.5449, 0.396, 0.8545], ["O", 0.3832, 0.3866, 0.4199], ["O", 0.0502, 0.8969, 0.8789], ["O", 0.4273, 0.2675, 0.7391], ["O", 0.2068, 0.824, 0.5248], ["B", 0.9661, 0.953, 0.8947], ["O", 0.6838, 0.8539, 0.5302], ["O", 0.209, 0.5226, 0.7255], ["B", 0.0384, 0.5413, 0.8552], ["B", 0.4277, 0.1341, 0.4937], ["O", 0.0018, 0.6472, 0.8557], ["O", 0.4698, 0.3157, 0.5334], ["B", 0.1034, 0.0282, 0.6508], ["O", 0.8404, 0.262, 0.6488], ["B", 0.6861, 0.4254, 0.5103], ["O", 0.2856, 0.1793, 0.7085], ["O", 0.3585, 0.6472, 0.509], ["B", 0.0564, 0.0805, 0.5081], ["O", 0.2419, 0.9526, 0.4802], ["B", 0.131, 0.2028, 0.915], ["B", 0.2067, 0.1769, 0.6831], ["B", 0.7105, 0.5982, 0.4752], ["B", 0.2444, 0.7735, 0.8332], ["B", 0.9925, 0.6465, 0.6777], ["O", 0.4073, 0.6182, 0.5698], ["O", 0.4849, 0.2378, 0.9539], ["O", 0.0432, 0.7264, 0.955], ["O", 0.5853, 0.1117, 0.9195], ["B", 0.513, 0.954, 0.8322], ["O", 0.4305, 0.5759, 0.6567], ["O", 0.0445, 0.5607, 0.6936], ["O", 0.7235, 0.7352, 0.916], ["O", 0.0941, 0.9181, 0.6546], ["O", 0.8727, 0.3704, 0.9827], ["O", 0.7699, 0.0963, 0.6728], ["B", 0.6632, 0.1463, 0.8974], ["O", 0.1738, 0.6477, 0.9935], ["B", 0.1507, 0.1623, 0.4515], ["B", 0.4691, 0.6381, 0.8834], ["B", 0.2889, 0.7995, 0.6537], ["B", 0.5593, 0.1571, 0.9526], ["O", 0.9668, 0.4558, 0.862], ["O", 0.3175, 0.3732, 0.6279], ["O", 0.2206, 0.8366, 0.862], ["O", 0.2453, 0.3892, 0.9098], ["B", 0.2597, 0.0742, 0.8653], ["O", 0.2872, 0.0374, 0.9003], ["O", 0.2287, 0.6623, 0.5568], ["B", 0.7974, 0.6943, 0.6592], ["O", 0.8478, 0.501, 0.5718], ["O", 0.6481, 0.2817, 0.7552], ["B", 0.2754, 0.326, 0.5965], ["B", 0.1488, 0.5188, 0.6951], ["Ca", 0.5237, 0.4178, 0.7411], ["O", 0.1398, 0.4594, 0.9576], ["O", 0.1915, 0.4681, 0.6656], ["B", 0.1426, 0.6851, 0.9611], ["B", 0.3368, 0.9678, 0.4626], ["B", 0.357, 0.8404, 0.7117], ["O", 0.9472, 0.4484, 0.6238], ["B", 0.8431, 0.1124, 0.8798], ["O", 0.1974, 0.218, 0.8854], ["O", 0.5546, 0.8276, 0.9157], ["B", 0.4791, 0.8323, 0.6633], ["O", 0.6742, 0.8363, 0.8644], ["B", 0.6467, 0.7873, 0.5557], ["O", 0.1416, 0.5131, 0.8463], ["B", 0.1583, 0.3833, 0.9339], ["O", 0.3455, 0.2571, 0.5774], ["O", 0.1753, 0.3487, 0.5857], ["O", 0.0931, 0.2892, 0.9333], ["Ca", 0.9615, 0.0135, 0.5837], ["O", 0.4367, 0.6736, 0.4532], ["O", 0.7115, 0.3901, 0.5437], ["O", 0.6724, 0.944, 0.6939], ["O", 0.5813, 0.6171, 0.5977], ["B", 0.9038, 0.3664, 0.4492], ["O", 0.9389, 0.9895, 0.4555], ["B", 0.693, 0.223, 0.7304], ["O", 0.1721, 0.0225, 0.8503], ["O", 0.6087, 0.6454, 0.4823], ["O", 0.2401, 0.2264, 0.451], ["O", 0.7412, 0.5088, 0.4947], ["Ca", 0.3674, 0.8684, 0.9188], ["O", 0.4593, 0.8589, 0.6978], ["O", 0.9294, 0.0453, 0.878], ["O", 0.9319, 0.9124, 0.9258], ["O", 0.2528, 0.7165, 0.4588], ["B", 0.7045, 0.0481, 0.6985], ["B", 0.6751, 0.6727, 0.6055], ["B", 0.5101, 0.6615, 0.5734], ["B", 0.3319, 0.6464, 0.5433], ["B", 0.768, 0.9071, 0.5145], ["B", 0.2803, 0.7837, 0.7686], ["O", 0.2623, 0.6653, 0.8363], ["O", 0.8683, 0.2953, 0.4745], ["O", 0.8554, 0.8537, 0.422], ["O", 0.493, 0.2274, 0.8302], ["O", 0.5318, 0.4977, 0.9636], ["B", 0.5121, 0.5265, 0.6685], ["O", 0.0662, 0.0865, 0.6226], ["B", 0.4226, 0.4871, 0.9659], ["O", 0.8622, 0.2238, 0.8765], ["B", 0.1586, 0.7428, 0.544], ["B", 0.5291, 0.297, 0.5033], ["O", 0.5327, 0.9924, 0.8025], ["O", 0.8778, 0.1907, 0.5908]]}, "structure_after_r2scan": {"lattice_angstrom": [[12.272, 0.0, 0.0], [0.0, 12.272, 0.0], [0.0, 0.0, 37.69]], "sites_fractional": [["Ga", 0.0044, 0.0245, 0.4112], ["Ga", 0.2892, 0.293, 0.4099], ["Ga", 0.9827, 0.4789, 0.4031], ["Ga", 0.2649, 0.7694, 0.4068], ["Ga", 0.4668, 0.979, 0.3971], ["Ga", 0.7627, 0.2654, 0.4009], ["Ga", 0.4751, 0.4837, 0.4008], ["Ga", 0.7771, 0.7409, 0.4111], ["Sb", 0.132, 0.3719, 0.3677], ["Sb", 0.369, 0.1375, 0.3653], ["Sb", 0.1164, 0.8799, 0.3712], ["Sb", 0.3679, 0.6306, 0.3641], ["Sb", 0.62, 0.3745, 0.3643], ["Sb", 0.8746, 0.1217, 0.3651], ["Sb", 0.6266, 0.8595, 0.3716], ["Sb", 0.878, 0.6227, 0.3642], ["Ga", 0.0023, 0.2492, 0.3261], ["Ga", 0.245, 0.9978, 0.327], ["Ga", 0.004, 0.7526, 0.326], ["Ga", 0.2452, 0.5003, 0.3251], ["Ga", 0.5018, 0.2481, 0.3239], ["Ga", 0.745, 0.9943, 0.3271], ["Ga", 0.4996, 0.7493, 0.3253], ["Ga", 0.7479, 0.4981, 0.3249], ["Sb", 0.125, 0.125, 0.2849], ["Sb", 0.375, 0.375, 0.2849], ["Sb", 0.125, 0.625, 0.2849], ["Sb", 0.375, 0.875, 0.2849], ["Sb", 0.625, 0.125, 0.2849], ["Sb", 0.875, 0.375, 0.2849], ["Sb", 0.625, 0.625, 0.2849], ["Sb", 0.875, 0.875, 0.2849], ["Ga", 0.0, 0.0, 0.2442], ["Ga", 0.25, 0.25, 0.2442], ["Ga", 0.0, 0.5, 0.2442], ["Ga", 0.25, 0.75, 0.2442], ["Ga", 0.5, 0.0, 0.2442], ["Ga", 0.75, 0.25, 0.2442], ["Ga", 0.5, 0.5, 0.2442], ["Ga", 0.75, 0.75, 0.2442], ["Sb", 0.125, 0.375, 0.2035], ["Sb", 0.375, 0.125, 0.2035], ["Sb", 0.125, 0.875, 0.2035], ["Sb", 0.375, 0.625, 0.2035], ["Sb", 0.625, 0.375, 0.2035], ["Sb", 0.875, 0.125, 0.2035], ["Sb", 0.625, 0.875, 0.2035], ["Sb", 0.875, 0.625, 0.2035], ["Ga", 0.0, 0.25, 0.1628], ["Ga", 0.25, 0.0, 0.1628], ["Ga", 0.0, 0.75, 0.1628], ["Ga", 0.25, 0.5, 0.1628], ["Ga", 0.5, 0.25, 0.1628], ["Ga", 0.75, 0.0, 0.1628], ["Ga", 0.5, 0.75, 0.1628], ["Ga", 0.75, 0.5, 0.1628], ["Sb", 0.125, 0.125, 0.1221], ["Sb", 0.375, 0.375, 0.1221], ["Sb", 0.125, 0.625, 0.1221], ["Sb", 0.375, 0.875, 0.1221], ["Sb", 0.625, 0.125, 0.1221], ["Sb", 0.875, 0.375, 0.1221], ["Sb", 0.625, 0.625, 0.1221], ["Sb", 0.875, 0.875, 0.1221], ["Ga", 0.0022, 0.0, 0.0807], ["Ga", 0.251, 0.2439, 0.0814], ["Ga", 0.9994, 0.5049, 0.0813], ["Ga", 0.2506, 0.7468, 0.082], ["Ga", 0.5005, 0.0026, 0.0801], ["Ga", 0.7466, 0.2499, 0.081], ["Ga", 0.5035, 0.5, 0.0818], ["Ga", 0.7538, 0.747, 0.0804], ["Sb", 0.1276, 0.3759, 0.0426], ["Sb", 0.3705, 0.1231, 0.0376], ["Sb", 0.1221, 0.8672, 0.0413], ["Sb", 0.3669, 0.61, 0.0426], ["Sb", 0.6211, 0.3733, 0.0398], ["Sb", 0.8674, 0.1202, 0.0399], ["Sb", 0.6351, 0.8818, 0.0397], ["Sb", 0.8789, 0.6264, 0.0384], ["Ga", 0.9573, 0.2918, 0.0115], ["Ga", 0.2794, 0.9528, 0.0028], ["Ga", 0.9799, 0.7714, 0.997], ["Ga", 0.2247, 0.49, 0.9928], ["Ga", 0.4668, 0.2805, 0.0001], ["Ga", 0.722, 0.0309, 0.9959], ["Ga", 0.4707, 0.7731, 0.0151], ["Ga", 0.7732, 0.4749, 0.0016], ["O", 0.7861, 0.0087, 0.953], ["O", 0.565, 0.5625, 0.4302], ["B", 0.2362, 0.5349, 0.7387], ["O", 0.7224, 0.053, 0.8822], ["B", 0.3914, 0.1856, 0.8421], ["O", 0.0992, 0.9605, 0.5157], ["O", 0.235, 0.7009, 0.9366], ["O", 0.9755, 0.1025, 0.5232], ["O", 0.7386, 0.2051, 0.4447], ["B", 0.2051, 0.5281, 0.8242], ["O", 0.1861, 0.7766, 0.6216], ["O", 0.1219, 0.1302, 0.4842], ["O", 0.3562, 0.2774, 0.862], ["B", 0.5376, 0.6435, 0.4522], ["O", 0.8268, 0.9863, 0.5325], ["B", 0.2635, 0.2855, 0.8818], ["O", 0.5842, 0.3798, 0.4821], ["O", 0.2497, 0.7743, 0.6816], ["B", 0.7463, 0.2668, 0.8671], ["B", 0.389, 0.2274, 0.535], ["O", 0.5677, 0.7827, 0.6463], ["O", 0.4141, 0.0396, 0.4601], ["O", 0.4701, 0.8857, 0.8517], ["O", 0.5078, 0.6924, 0.8556], ["B", 0.8659, 0.6367, 0.8486], ["O", 0.9675, 0.601, 0.5859], ["B", 0.8658, 0.9149, 0.4526], ["B", 0.0688, 0.8082, 0.6253], ["B", 0.6114, 0.7357, 0.9201], ["O", 0.1135, 0.1228, 0.4209], ["O", 0.2343, 0.9608, 0.9551], ["O", 0.7954, 0.1471, 0.5003], ["O", 0.6067, 0.1198, 0.9843], ["O", 0.7112, 0.7443, 0.5765], ["O", 0.375, 0.6685, 0.8993], ["B", 0.6106, 0.571, 0.958], ["B", 0.3384, 0.2423, 0.706], ["O", 0.1955, 0.626, 0.7549], ["O", 0.493, 0.2117, 0.4705], ["O", 0.0112, 0.7461, 0.6519], ["O", 0.7891, 0.5533, 0.8486], ["O", 0.3526, 0.902, 0.4238], ["O", 0.1144, 0.0845, 0.9259], ["O", 0.7415, 0.3703, 0.8527], ["B", 0.7637, 0.1824, 0.6649], ["O", 0.4684, 0.5123, 0.8761], ["Ca", 0.2822, 0.5243, 0.6031], ["B", 0.8045, 0.2216, 0.4722], ["O", 0.7389, 0.24, 0.695], ["O", 0.4702, 0.4335, 0.789], ["O", 0.7377, 0.6175, 0.6237], ["O", 0.9893, 0.453, 0.4522], ["B", 0.1252, 0.9001, 0.8584], ["O", 0.3784, 0.1336, 0.515], ["O", 0.8677, 0.3692, 0.4154], ["O", 0.2198, 0.7773, 0.7935], ["Ca", 0.4973, 0.1294, 0.7692], ["B", 0.8223, 0.4475, 0.848], ["B", 0.3685, 0.4677, 0.785], ["O", 0.3476, 0.5503, 0.9501], ["Ca", 0.7817, 0.4314, 0.6449], ["O", 0.3736, 0.4009, 0.9843], ["B", 0.3461, 0.6796, 0.4658], ["O", 0.3368, 0.3339, 0.6843], ["O", 0.3759, 0.7863, 0.6334], ["O", 0.5723, 0.6745, 0.9477], ["O", 0.0557, 0.693, 0.5377], ["B", 0.0098, 0.6924, 0.5711], ["O", 0.3323, 0.0908, 0.8424], ["B", 0.8581, 0.9249, 0.9529], ["B", 0.7311, 0.7586, 0.8708], ["B", 0.1868, 0.9018, 0.5031], ["O", 0.191, 0.247, 0.6497], ["B", 0.9192, 0.4987, 0.5854], ["B", 0.27, 0.3396, 0.6528], ["O", 0.8765, 0.6146, 0.6645], ["O", 0.7554, 0.7708, 0.6634], ["B", 0.6565, 0.8246, 0.6639], ["O", 0.1678, 0.0526, 0.6594], ["O", 0.6512, 0.2329, 0.883], ["O", 0.7839, 0.6474, 0.4489], ["O", 0.2892, 0.4695, 0.8105], ["B", 0.7649, 0.3958, 0.5591], ["O", 0.5392, 0.7419, 0.5475], ["B", 0.8665, 0.0836, 0.5168], ["O", 0.7557, 0.3276, 0.5888], ["B", 0.319, 0.6327, 0.928], ["O", 0.788, 0.8895, 0.4787], ["O", 0.7147, 0.5521, 0.9644], ["O", 0.3179, 0.7695, 0.7406], ["B", 0.2055, 0.0186, 0.927], ["O", 0.6445, 0.082, 0.7164], ["O", 0.3886, 0.8576, 0.9861], ["O", 0.8751, 0.8691, 0.9836], ["O", 0.3354, 0.4934, 0.7495], ["Ca", 0.0615, 0.2707, 0.5982], ["B", 0.5459, 0.7977, 0.8659], ["O", 0.0153, 0.7886, 0.5895], ["O", 0.5905, 0.4603, 0.67], ["B", 0.8217, 0.2427, 0.6013], ["O", 0.8331, 0.7384, 0.856], ["Ca", 0.5233, 0.3767, 0.8463], ["O", 0.3834, 0.3952, 0.4241], ["O", 0.031, 0.8799, 0.875], ["O", 0.4002, 0.2414, 0.735], ["O", 0.2094, 0.8032, 0.5183], ["B", 0.9488, 0.9373, 0.8913], ["O", 0.6769, 0.8646, 0.5285], ["O", 0.1793, 0.4843, 0.7128], ["B", 0.0047, 0.5046, 0.8375], ["B", 0.4241, 0.1309, 0.4817], ["O", 0.9728, 0.6116, 0.8403], ["O", 0.4495, 0.3136, 0.5222], ["B", 0.1101, 0.0236, 0.6296], ["O", 0.8107, 0.2441, 0.6394], ["B", 0.6661, 0.428, 0.5011], ["O", 0.2809, 0.1505, 0.6961], ["O", 0.3609, 0.6277, 0.4985], ["B", 0.0643, 0.0637, 0.504], ["O", 0.2527, 0.9407, 0.4773], ["B", 0.1266, 0.1859, 0.9119], ["B", 0.2125, 0.151, 0.6676], ["B", 0.707, 0.6103, 0.4707], ["B", 0.2091, 0.7388, 0.8278], ["B", 0.9891, 0.6445, 0.6617], ["O", 0.4165, 0.5944, 0.5581], ["O", 0.4826, 0.2307, 0.9542], ["O", 0.0625, 0.7504, 0.9574], ["O", 0.5779, 0.0952, 0.9214], ["B", 0.4772, 0.9226, 0.8201], ["O", 0.4264, 0.5539, 0.6432], ["O", 0.0617, 0.5651, 0.6701], ["O", 0.7101, 0.716, 0.9042], ["O", 0.0548, 0.9244, 0.6303], ["O", 0.8698, 0.3739, 0.9859], ["O", 0.738, 0.0746, 0.661], ["B", 0.6475, 0.1246, 0.896], ["O", 0.166, 0.6283, 0.9921], ["B", 0.1614, 0.1588, 0.4509], ["B", 0.4534, 0.6179, 0.8764], ["B", 0.2676, 0.7816, 0.6454], ["B", 0.5567, 0.1497, 0.9537], ["O", 0.9294, 0.4217, 0.8427], ["O", 0.3399, 0.3401, 0.621], ["O", 0.1939, 0.8117, 0.8541], ["O", 0.2406, 0.3726, 0.9023], ["B", 0.251, 0.0477, 0.8632], ["O", 0.2766, 0.0103, 0.8979], ["O", 0.237, 0.6394, 0.5479], ["B", 0.792, 0.6747, 0.6503], ["O", 0.8346, 0.4834, 0.5608], ["O", 0.6237, 0.2528, 0.7456], ["B", 0.2965, 0.3116, 0.5879], ["B", 0.1468, 0.4984, 0.6784], ["Ca", 0.5008, 0.3898, 0.7308], ["O", 0.1476, 0.444, 0.9529], ["O", 0.1996, 0.4433, 0.6519], ["B", 0.1516, 0.6899, 0.9628], ["B", 0.3373, 0.9585, 0.455], ["B", 0.3346, 0.7738, 0.7053], ["O", 0.9428, 0.4239, 0.6102], ["B", 0.8241, 0.0924, 0.8746], ["O", 0.1935, 0.196, 0.8821], ["O", 0.5424, 0.812, 0.9054], ["B", 0.4601, 0.7821, 0.6573], ["O", 0.6554, 0.8149, 0.8526], ["B", 0.643, 0.785, 0.5498], ["O", 0.1078, 0.4741, 0.8287], ["B", 0.159, 0.3687, 0.9287], ["O", 0.3467, 0.2314, 0.5682], ["O", 0.2082, 0.3674, 0.577], ["O", 0.0919, 0.2755, 0.9291], ["Ca", 0.9748, 0.9825, 0.5751], ["O", 0.4413, 0.7014, 0.4485], ["O", 0.6944, 0.3767, 0.5326], ["O", 0.6468, 0.9183, 0.6829], ["O", 0.5897, 0.5945, 0.5851], ["B", 0.9113, 0.3762, 0.45], ["O", 0.9426, 0.9943, 0.4565], ["B", 0.6694, 0.1948, 0.7206], ["O", 0.1604, 0.002, 0.8482], ["O", 0.6122, 0.6712, 0.4777], ["O", 0.2504, 0.2235, 0.451], ["O", 0.7223, 0.5161, 0.4903], ["Ca", 0.3651, 0.852, 0.9244], ["O", 0.4405, 0.7773, 0.6931], ["O", 0.9145, 0.031, 0.8745], ["O", 0.912, 0.8964, 0.9219], ["O", 0.2499, 0.7065, 0.4515], ["B", 0.6777, 0.0231, 0.6871], ["B", 0.6787, 0.6544, 0.5948], ["B", 0.5155, 0.644, 0.5627], ["B", 0.3382, 0.6246, 0.5326], ["B", 0.7647, 0.9135, 0.5126], ["B", 0.2433, 0.724, 0.7631], ["O", 0.2201, 0.6317, 0.8356], ["O", 0.879, 0.3054, 0.4764], ["O", 0.8623, 0.8596, 0.4217], ["O", 0.4813, 0.1998, 0.8231], ["O", 0.5328, 0.4901, 0.9628], ["B", 0.5083, 0.5056, 0.6553], ["O", 0.0972, 0.0889, 0.6013], ["B", 0.4233, 0.4793, 0.9641], ["O", 0.8354, 0.2021, 0.8654], ["B", 0.1632, 0.715, 0.5336], ["B", 0.5088, 0.3029, 0.4912], ["O", 0.4856, 0.9575, 0.7893], ["O", 0.8901, 0.1793, 0.5851]]}, "definitions": "The barrier for holes is the channel's valence edge less the insulator's, and that for electrons is the insulator's conduction edge less the channel's. By our own rule, the glass's valence edge passes over one filled level for every 20 anions, which in oxides usually puts it 0.2 to 0.7 eV under the highest, and with nitrogen can put it further. Its conduction edge passes over up to as many empty levels that are spread over fewer than ten atoms.", "run_times": ["r²SCAN and HSE06 on the channel's crystal in our DFT code (8 atoms): 64 s on 16 vCPUs (AMD EPYC).", "melt, quench and vibrations of the glass with PET-MAD, 6 runs (130 atoms): 1,151 to 3,018 s each on 4 vCPUs (AMD EPYC, Intel Xeon).", "r²SCAN relaxation of the glass in our DFT code, 6 runs (130 atoms): 598 to 2,719 s each on 16 vCPUs (AMD EPYC, Intel Xeon).", "levels of the glass in our DFT code, once with HSE06 and twice with dielectric-dependent PBE0, 6 runs (130 atoms): 242 to 724 s each on 16 vCPUs (AMD EPYC, Intel Xeon).", "melt and quench of the insulator on the channel with PET-MAD, 10 runs (296 atoms): 656 to 1,922 s each on 16 vCPUs (AMD EPYC, Intel Xeon).", "r²SCAN relaxation of the stack in our DFT code, 10 runs (296 atoms): 327 to 1,690 s each on 16 vCPUs (AMD EPYC, Intel Xeon)."]}